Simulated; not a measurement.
{"formula": "CaCd3O4", "space_group": "Pm-3m", "property": "orbital make-up of the electronic states", "method": {"name": "r²SCAN, with Löwdin's projections of the states", "program": "our DFT code", "known_error": "In our tests on 61 crystals, our DFT code and VASP agreed within 0.05 eV on a centre and 1 point on a share nine times in ten, but another choice of orbitals often changes a share by 10 to 60% of itself, and typically moves a centre by 0.1 eV, or by 0.3 for an early metal's d and 0.7 for a metal's p."}, "notes": ["Our DFT code projects the states on free atoms' orbitals, made orthogonal by Löwdin's method, and our own script averages over energy, so counts and shares are approximate.", "A shell's centre is the mean energy of the middle 80% of its filled states, over all its element's atoms, and its marks are the means around their 10% and 90% points. Its count includes its share of the bonds, so a formally empty shell has one too.", "What a shell has below the lowest energy that is counted, as in the 2s bands of N, O and F, is left out, so its count can be short.", "In our tests against measurement (in arXiv:1505.05245 and arXiv:2007.11150), r²SCAN put the d states of Zn and Cd 1.6 to 3.2 eV too high.", "Energies are from the valence-band top, and states are counted down to −12 eV, or −17 for Cd 4d. A shell may have gaps between its marks, so its centre is a mean and needn't be a level. Weight in a distant band can pull a mark far out, and the centre too.", "The shares of the highest filled and the lowest empty state are means over any states that are degenerate with them. Those within 0.3 eV can differ, since a flatter band nearby can outweigh that state.", "The empty d shell of Ca is projected on for the shares, and not for the counts.", "The d shell of Ca is wide enough to take in part of the neighbours' states, so its weight in the filled states can be too high.", "The remaining notes are on the crystal's structure and ground state.", "The gap of an oxide of Zn, Cd, In or tetravalent Sn in r²SCAN is often half the real one."], "caution": "Some of these results are doubtful; see the notes after them.", "values": {"filled_shells": {"Cd 4d": {"electrons_per_atom": 9.9, "centre_eV": -6.94, "lower_mark_eV": -7.4, "upper_mark_eV": -5.7}, "O 2p": {"electrons_per_atom": 5.3, "centre_eV": -2.07, "lower_mark_eV": -5.0, "upper_mark_eV": -0.7}}, "shares_within_0.3_eV_of_the_valence_band_top_percent": {"O 2p": 86, "Cd 4d": 12, "the rest": 2}, "shares_within_0.3_eV_of_the_conduction_band_bottom_percent": {"O 2p": 8, "the rest": 92}, "shares_of_the_highest_filled_state_percent": {"O 2p": 87, "Cd 4d": 12, "the rest": 1}, "shares_of_the_lowest_empty_state_percent": {"the rest": 100}}, "structure": {"cell": {"a": 4.724}, "sites": [["Ca", "1a", 0, 0, 0], ["Cd", "3c", 0, 0.5, 0.5], ["O", "1b", 0.5, 0.5, 0.5], ["O", "3d", 0.5, 0, 0]], "relaxed_in": "r²SCAN", "starting_structure": "a calculated one from the Open Quantum Materials Database"}, "ground_state": {"method": "r²SCAN", "program": "our DFT code", "energy_above_hull_meV_per_atom": 1, "magnetic_order": "none"}, "notes_on_the_results": {"notes": ["At the conduction-band bottom the band is so light that few k-points lie near it, so the shares within 0.3 eV of it may be off by 10 points.", "The rest of the states lies in shells that aren't named, such as most elements' outer s, or in no orbital, as between the atoms. At the conduction-band bottom it is so large that the named shells are a poor description. Most metals' empty p shells aren't projected on, so their neighbours' counts and shares take in part of that weight."]}, "run_times": {"this_property": ["Our DFT code, r²SCAN single point with density of states, 2 runs (8 atoms, 6×6×6 k-mesh, 12×12×12 k-mesh for the density of states): 18 to 24 s each on 4 vCPUs (Intel Xeon).", "Of these, the runs added for the analysis of the shells (methods run: r²SCAN) used 72 vCPU-seconds.", "Of these, the runs added for the analysis of the band edges (methods run: r²SCAN) used 96 vCPU-seconds.", "A calculation may also rest on runs that weren't added for it."]}}